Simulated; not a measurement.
{"formula": "Ga8As7P", "space_group": "F-43m", "property": "elastic stiffness", "method": {"name": "r²SCAN, from the stresses under strains of about 1% with the atoms relaxed, at 0 K", "program": "dft", "known_error": "In our tests of r²SCAN on semiconductors and insulators without moments, the bulk modulus was typically 6% from the measured one (167 crystals), and the shear modulus 4%, mostly too high (57)."}, "notes": ["The constants are the independent ones, in Voigt's notation.", "The first three moduli are a polycrystal's, as Hill's means of Reuss's and Voigt's bounds, and they give the sound speeds and the Debye temperature. The hydrostatic bulk modulus is a single crystal's, in the limit of zero pressure. The minimum conductivity is Cahill's estimate of what vibrations alone would carry in the same solid fully disordered, at high temperature, and isn't the crystal's.", "An elastically stable crystal can still have unstable vibrations.", "The remaining notes are on the crystal's structure and ground state.", "The gap in r²SCAN is typically 20 to 30% too narrow, by our tests."], "structure": {"cell": {"a": 11.278}, "sites": [["Ga", "16e", 0.1251, 0.1251, 0.1251], ["Ga", "16e", 0.6227, 0.6227, 0.6227], ["As", "4a", 0, 0, 0], ["As", "24g", -0.0001, 0.25, 0.25], ["P", "4b", 0.5, 0.5, 0.5]], "relaxed_in": "r²SCAN", "starting_structure": "an ordered model of a disordered alloy, made by putting other elements into a structure from the Materials Project or the Crystallography Open Database and relaxing it with the learned potential PET-OMat"}, "values": {"bulk_modulus_GPa": 74.2, "shear_modulus_GPa": 48.9, "young_modulus_GPa": 120, "poisson_ratio": 0.23, "elastically_stable": true, "elastic_constants_GPa": {"C11": 120, "C12": 51.2, "C44": 61.8}, "density_g_per_cm3": 5.15, "hydrostatic_bulk_modulus_GPa": 74.2, "bulk_modulus_bounds_GPa": [74.2, 74.2], "shear_modulus_bounds_GPa": [46.9, 50.9], "universal_anisotropy_index": 0.42, "bulk_over_shear_modulus": 1.52, "young_moduli_along_x_y_z_GPa": [89.6, 89.6, 89.6], "linear_compressibilities_along_x_y_z_per_TPa": [4.49, 4.49, 4.49], "longitudinal_sound_speed_km_per_s": 5.2, "transverse_sound_speed_km_per_s": 3.08, "mean_sound_speed_km_per_s": 3.41, "debye_temperature_K": 360, "minimum_lattice_thermal_conductivity_W_per_m_K": 0.8}, "ground_state": {"method": "r²SCAN", "program": "dft", "energy_above_hull_meV_per_atom": 3, "magnetic_order": "none"}, "run_times": {"this_property": ["r²SCAN relaxation in a fixed cell for the elastic constants, 2 runs (16 atoms, 4×4×4 k-mesh, 4 steps): 24 to 26 s each on 16 vCPUs (AMD EPYC)."]}}